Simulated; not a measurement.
{"formula": "EuGdMg2", "space_group": "P4/mmm", "property": "electric field gradients and quadrupole couplings", "method": {"name": "r²SCAN", "program": "dft", "known_error": "In our tests on 74 crystals, none a known magnet or with a U, 83 quadrupole couplings lay typically 10% from the measured ones, but small ones can be far off, and in four salts with nearly degenerate d orbitals Fe's Mössbauer splittings were mostly 1.6 to 3 times too large."}, "notes": ["The gradients are for atoms at rest. Vzz is the tensor's principal value of largest size. A coupling is the size of eQVzz/h, for the isotope's tabulated quadrupole moment Q (Stone, IAEA, INDC(NDS)-0833, 2021).", "Spin–orbit coupling is left out, which can move the gradients at and beside Eu and Gd. In our tests it moved some heavy elements' by next to nothing, and Bi's in Bi₂Se₃ by over half.", "The gradient at Gd is less sure than the known error says: in our tests on three metals, Gd's was 0.4 to 1.6 times the measured one.", "We haven't compared a gradient at Eu with measurement, so the known error doesn't cover it.", "The gradients are those of the magnetic state, whose order, uneven filling of the orbitals or slight distortion can give a site a gradient or an asymmetry that the structure's symmetry forbids. Where it makes a site's atoms differ, the largest is given. An NQR line leaves out the hyperfine field of that order, which would split it.", "The remaining notes are on the crystal's structure and ground state.", "r²SCAN puts Eu's filled 4f levels too high, which narrows the gap of a compound of divalent Eu or closes it, and its volume can be 5% too small.", "r²SCAN can choose the wrong magnetic order in a metal."], "caution": "Some of these results are doubtful; see the notes after them.", "values": {"sites": {"Eu": {"Vzz_1e21_V_per_m2": -5.45, "asymmetry": 0.07, "isotope": "151Eu", "quadrupole_coupling_size_MHz": 119, "highest_NQR_line_MHz": 35.7}, "Gd": {"Vzz_1e21_V_per_m2": 5.73, "asymmetry": 0.15, "isotope": "155Gd", "quadrupole_coupling_size_MHz": 176, "highest_NQR_line_MHz": 88.3}, "Mg": {"Vzz_1e21_V_per_m2": -0.23, "asymmetry": 0.32, "Vzz_axis": "at right angles to c", "isotope": "25Mg", "quadrupole_coupling_size_MHz": 1.09, "highest_NQR_line_MHz": 0.321}}}, "structure": {"cell": {"a": 3.897, "c": 7.972}, "sites": [["Eu", "1a", 0, 0, 0], ["Gd", "1b", 0, 0, 0.5], ["Mg", "2h", 0.5, 0.5, 0.2666]], "relaxed_in": "r²SCAN", "starting_structure": "a calculated one from the Alexandria database"}, "ground_state": {"method": "r²SCAN", "program": "dft", "energy_above_hull_meV_per_atom": 8, "magnetic_order": "antiferromagnetic"}, "notes_on_the_results": {"notes": ["At Eu and Gd, a coarser mesh of k-points may change the gradient by up to a quarter, or by 0.04 × 10²¹ V/m² where it is small.", "The remaining notes are on the crystal's structure and ground state.", "Learned potentials relaxed some other structures of this formula and put them higher, and DFT didn't calculate them, so one may still be lower.", "In its magnetic order, a distortion strains the crystal by up to 2.2%, which is averaged out in the structure that is given."]}, "run_times": {"this_property": ["r²SCAN single point with electric field gradients, 2 runs (8 atoms, spin-polarised): 43 s (780 k-points) and 81 s (1,664 k-points) on 16 vCPUs (Intel Xeon)."]}}